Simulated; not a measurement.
{"title": "Selective deposition: MoO₂Cl₂ [dichlorodioxomolybdenum] on a layer of the inhibitor SiMe₃(NMe₂) [(dimethylamino)trimethylsilane] on amorphous InGaZnO₄ with 6.9 OH per nm²", "layer": {"each_molecule_binds_by": "SiMe₃(NMe₂) + H* → SiC₃H₉* + C₂H₇N", "molecules_in_the_full_cell": 4, "molecules_per_nm2": 3.4, "note": "The layer is taken as given here, whether or not it would form and last at a process's temperature."}, "notation": "A star marks what is bound to the surface, and an inhibitor's group is written as its formula in square brackets.", "series": [{"series": "Selective deposition: MoO₂Cl₂ [dichlorodioxomolybdenum] on a layer of SiMe₃(NMe₂) [(dimethylamino)trimethylsilane] on each surface", "what_changes": "the surface"}, {"series": "Selective deposition: each precursor on a layer of SiMe₃(NMe₂) [(dimethylamino)trimethylsilane] on amorphous InGaZnO₄ with 6.9 OH per nm²", "what_changes": "the precursor"}, {"series": "Selective deposition: MoO₂Cl₂ [dichlorodioxomolybdenum] on a layer of each inhibitor on amorphous InGaZnO₄ with 6.9 OH per nm²", "what_changes": "the inhibitor"}], "method": {"slab": "The slab was cut from a glass that the learned potential PET-MAD-S 1.6 quenched from the melt, and that r²SCAN+rVV10 relaxed to zero stress. Its lower part is held, and carries three split water molecules. That potential placed the water, and annealed the slab, and r²SCAN+rVV10 then chose among several forms. Learned potentials proposed the layer's packing. For this record DFT relaxed all but the 49 held atoms of the slab's 153 (Ga₁₂In₁₂Zn₁₂Si₄C₁₂H₄₆O₅₅), in a periodic cell of 10.83 by 10.76 Å at 88° (1.16 nm²) that is 32.5 Å high. Those atoms and that height are the full layer's.", "dft": "Plane-wave PAW DFT, with a cutoff of 540 eV (around which the plane waves fade out), the Γ point alone, Gaussian smearing of 0.01 eV and a dipole correction. Each gas is one molecule in a box, at the same cutoff. Structures were converged on r²SCAN+rVV10's own forces, to 0.05 eV/Å, or at worst 0.1, unless a doubt says otherwise, by our optimiser, in which a learned potential only chooses the next point. Each energy is then a single point with a search for lower electronic states, magnetic ones included. The values in HSE06-D3(BJ), optB88-vdW, rev-vdW-DF2 and ωB97M-V are such single points on r²SCAN+rVV10's structures, and not those methods' own minima or saddles.", "search": "The structures were proposed by the potential PET-MAD (PET-MAD-S 1.6, learned from r²SCAN without spin), with D3(BJ) added. For binding, the whole precursor was dropped on the layer from up to 32 starts, and the lowest were briefly annealed with the layer. A reaction's own start counts as bound too, unless the potential's way in to it has a hump that would hinder it. A lower start behind such a hump is noted, or listed as a reaction if it binds by over 1.8 eV. Each search's energies count from the lowest, in DFT, of a few forms of the layer alone, among them any lower one that it had itself made. These reactions were searched, unless a note says otherwise: the sort that is fastest on the clean face and up to two others, at the roomiest places that the layer leaves, and the likeliest of a few sorts of attack on the inhibitor. For each, the precursor was lowered into the layer from up to 32 starts, held with its bonds half made, and annealed. The lowest structures were climbed to saddles, or scanned along those bonds. Where the top was low, the precursor was also drawn back out by stages, to look for a higher point on its way in. DFT then converged the best path's top and its products, but didn't follow the path between them. A saddle has a negative curvature in DFT along the reacting bonds, and may have soft unstable motions besides. Where none was reached, the top is a structure that springs held, without the springs' energy, which can lie above or below the true saddle. Where the way in has a top too, the values are for the one whose free energy at 500 K is estimated to be higher, and each rate takes whichever is higher by its own method and temperature. A second learned potential also annealed some of the best structures, and its structure is used where DFT found that clearly lower. A lower pose or path, or another reaction altogether, may exist.", "states": "All of these are r²SCAN+rVV10's, unless a key names another method. An atom's number is its place in the cell, and a bonded neighbour is any atom within about 1.3 times the sum of the covalent radii, which at a saddle can be a mere contact. Energies count from the surface before the step, with any arriving gas far away. A slab's gap and edges are those of the whole thin slab at its k-points, surface states and underside included, so they aren't the material's own. The dipole is the whole cell's, and is positive where its positive end is on top. The room above a site is the mean distance to the inhibitors' nearest heavy atom from points 1.5, 3 and 4.5 Å above it, each counted up to 6 Å. Positions are those of the precursor and the atoms that hold it, with the vacuum along +z.", "rates": "Rates are by transition-state theory, from each named method's energies on r²SCAN+rVV10's structures, with a value for each temperature. The spread is the range of the methods' logarithms. rev-vdW-DF2 and optB88-vdW are close kin, so their agreement shows little. Gases are ideal, with their translation, rigid rotation, symmetry number and spin. Vibrations from the clean face are r²SCAN+rVV10's harmonic ones for the same sort of state without the inhibitor, so they leave out any entropy that crowding takes. Estimated vibrations come from a rule of ours, which turns a gas's rigid motions into soft vibrations and is fitted to calculated ones, so their prefactors are only typical ones. On 919 calculated states, most of them outside that fit, it misses the free energy's thermal part by 12% on average (about 13-fold in a rate at 280 °C), and by far more with bulky ligands, so it's shifted to match a like calculated state where there is one. Every site is taken to cover 0.2 nm², to match the calculated one, to ignore its neighbours and to trap each molecule that strikes it while it's empty. Desorption follows from that by detailed balance. “At once” marks a constant over kT/h, about 10¹³ s⁻¹, where this theory fails and no spread is given. A reaction's rate is how fast an unreacted site is converted for good, if that were its only reaction. A product can fall back until its by-product leaves, or until a further step uses it up, which is assumed to take a second. Only the time that a site spends unreacted is counted, so a rate can exceed that step's. A reaction with no barrier, whose product lies below the bound molecule, is taken straight from the gas, with no wait as that molecule, so its rate is an upper limit. The rate includes the wait for a molecule, so it can't exceed the collisions, and methods that all reach that limit may still differ on the barrier. Tunnelling, other conformers and a weakly bound molecule's free gliding are left out, so the spread isn't the whole error. These are single steps on an ideal face, and not rates of growth."}, "known_errors": ["This method's transition states missed our check against measurements: r²SCAN+rVV10 put 18 of 19, mostly of small molecules on silicon and metals, lower against the gas than experiments do, and was off by 0.38 eV on average (76% of their mean size, or 3.7 decades in a rate at 250 °C), and rev-vdW-DF2 by 0.30 eV (59%). A second check judged r²SCAN+rVV10's mean errors by pass marks that we fixed beforehand. Its measurements are mostly of small molecules, and its desorptions mostly of weakly bound ones, near 200 K. The 55 free-energy barriers to desorption from metals were 22% off, mostly too high, which passes, but is no better than guessing one value for all (rev-vdW-DF2 was 30% off, mostly too low, and misses). Without Au and Ag r²SCAN+rVV10's error is 32%, which would miss. The 31 on bare oxides and graphite were 18% off, which passes (rev-vdW-DF2 was 29% off, and misses). The 20 prefactors of desorption were 1.5 decades off, mostly too high, which only just passes, but is no better than guessing one value for all. The 16 free-energy barriers to a first reaction on metals were 26% off, mostly too low, which misses (rev-vdW-DF2 was 26% off, mostly too low, and misses). The 14 free-energy barriers to a layer's decomposition on metals were 51% off, mostly too high, which misses, and is no better than guessing one value for all (rev-vdW-DF2 was 50% off, and misses). The worst was four times too high, in a perfect layer that left its fragments no free site, and 3 more layers gave no value. The 10 chances that a precursor reacts at a collision were 4.2 decades off, too high in 8, which misses, and is no better than guessing one value for all (rev-vdW-DF2 was 4.0 decades off, too high in 8, and misses). About half of those references are our estimates from the dose that saturates a face, whereas the calculation is for its best site. The 12 chances that H₂ or CH₄ reacts at a collision with a metal were 1.6 decades off, too high in 12, which passes (rev-vdW-DF2 was 1.0 decades off, too high in 10, and passes). The 43 full layers' densities were 27% off, which misses. On metals the outcome was right for 42 of 43 molecules that react on heating, and 18 of 27 that leave whole, which misses. Another 5 of its slowest cases hadn't ended. No rate was checked for a precursor of Mo, Ru or Hf, on a native oxide, or for any precursor on a layer.", "The layer is one packing in a small periodic cell, on an ideal slab, and a missing molecule repeats in every cell. A real layer has a range of gaps, and boundaries and dirt, and can spread aside to make room. A co-reactant can also change it, as by hydrolysing a silane's remaining ligands. So these numbers don't say whether a real film grows. No barrier in a layer has been checked against a measurement.", "Forty cases on layers were searched again, from another seed and with twice the effort. In r²SCAN+rVV10, 76 bound states moved by 0.06 eV on average (5% of the binding), and three were lower by 0.2 to 0.9 eV. 126 reactions' tops moved by 0.15 eV (13% of their mean distance from the gas's level): 12 were lower by 0.2 to 1.3 eV, and 14 higher by 0.2 to 1.0. So the fastest rate at 250 °C moved over a hundredfold on 17 of 75 faces. Both searches share their potentials and their rules for sites, and can miss the same path.", "Outside the rates, energies are electronic ones, extrapolated to no smearing, with no zero-point, thermal or entropy terms and no spin–orbit coupling. They hold for this slab and coverage, and the slab's size wasn't varied for this case.", "These are calculated steps on ideal slabs, and no forecast of whether or where a film grows, even where the methods agree. A rule that we built on such steps called 22 of 50 published cases of selective deposition rightly (44%), where always saying “no selectivity” gets 25.", "The InGaZnO₄ slab isn't in its lowest form. The values here count from the slab as it was prepared, unless they say otherwise."], "doubts": ["This is one patch of 1.2 nm² of one glass, whose sites differ from each other and from other patches'."], "on_the_full_layer": {"the_layer_alone": {"room_above_the_roomiest_site_Å": 2.6, "gap_eV": {"r²SCAN+rVV10": 1.89, "HSE06-D3(BJ)": 3.03}, "band_edges_from_the_vacuum_eV": {"r²SCAN+rVV10": {"highest_filled": -5.84, "lowest_empty": -3.94}, "HSE06-D3(BJ)": {"highest_filled": -6.66, "lowest_empty": -3.63}}, "dipole_e_Å": -0.33}, "binding": {"value": {"quantity": "adsorption energy of the whole precursor, which is negative where it binds", "eV": {"r²SCAN+rVV10": -0.32, "HSE06-D3(BJ)": -0.42, "optB88-vdW": -0.41, "rev-vdW-DF2": -0.27}, "agreement": "The slab's 4 methods with dispersion agree on the sign, and span 0.15 eV, or 47% of r²SCAN+rVV10's value."}, "held_by": "no bond or hydrogen bond, going by distances", "shortest_distances_Å": {"its O to an inhibitor's H": 2.5}, "height_of_its_Mo_above_the_undisturbed_layer's_highest_heavy_atom_Å": 2.5, "bader_charge_of_the_bound_molecule_e": -0.02}, "reactions": [{"sort": "scission of its Mo–Cl bond", "equation": "MoO₂Cl₂ → MoO₂Cl* + Cl*", "outcome": "Its products didn't keep their bonds as DFT relaxed them."}, {"sort": "an attack across the Si–O bond that anchors the inhibitor", "equation": "O–[C₃H₉Si]* + MoO₂Cl₂ → O–MoO₂Cl* + [C₃H₉Si]Cl"}], "not_searched": ["The clean face's reaction O–H* + MoO₂Cl₂ → O–MoOCl₂(OH)* wasn't searched here."], "rates": {"celsius": [250, 400, 550], "gas_pressure_Pa": 10, "log10_collisions_with_a_site_per_second": [4.2, 4.2, 4.1], "the_whole_molecule": {"vibrations": "estimated", "entropy_of_adsorption_J_per_mol_K_at_400_C_and_1_bar": -163, "desorption": {"log10_rate_constant_per_second": {"r²SCAN+rVV10": ["at once", "at once", "at once"], "rev-vdW-DF2": ["at once", "at once", "at once"], "optB88-vdW": ["at once", "at once", "at once"], "HSE06-D3(BJ)": ["at once", "at once", "at once"]}}, "log10_share_of_sites_taken_if_it_did_not_react": {"r²SCAN+rVV10": [-10.5, -10.9, -11.2], "rev-vdW-DF2": [-11.0, -11.4, -11.5], "optB88-vdW": [-9.6, -10.3, -10.7], "HSE06-D3(BJ)": [-9.6, -10.2, -10.6], "spread": [1.4, 1.2, 0.9]}}, "reactions": [{"equation": "O–[C₃H₉Si]* + MoO₂Cl₂ → O–MoO₂Cl* + [C₃H₉Si]Cl, where the inhibitor's group is in square brackets", "vibrations": "estimated", "over_its_transition_state_from_the_bound_molecule": {"log10_prefactor_per_second_at_400_C": 10.3, "arrhenius_activation_energy_eV_at_400_C": {"r²SCAN+rVV10": 2.02, "rev-vdW-DF2": 2.07, "optB88-vdW": 2.07, "HSE06-D3(BJ)": 2.09}, "log10_rate_constant_per_second": {"r²SCAN+rVV10": [-9.2, -4.8, -2.1], "rev-vdW-DF2": [-9.6, -5.2, -2.4], "optB88-vdW": [-9.7, -5.2, -2.4], "HSE06-D3(BJ)": [-9.9, -5.4, -2.5], "spread": [0.7, 0.6, 0.4]}}, "log10_reverse_rate_constant_per_second": {"r²SCAN+rVV10": [9.1, 10.0, 10.6], "rev-vdW-DF2": [9.4, 10.3, 10.8], "optB88-vdW": [9.4, 10.2, 10.8], "HSE06-D3(BJ)": [8.8, 9.8, 10.4], "spread": [0.6, 0.5, 0.4]}, "log10_chance_that_a_colliding_molecule_reacts_before_it_leaves": {"r²SCAN+rVV10": [-23.9, -19.9, -17.4], "rev-vdW-DF2": [-24.8, -20.7, -18.0], "optB88-vdW": [-23.5, -19.7, -17.2], "HSE06-D3(BJ)": [-23.7, -19.8, -17.3], "spread": [1.3, 1.0, 0.8]}, "log10_rate_per_site_per_second": {"r²SCAN+rVV10": [-19.6, -15.8, -13.3], "rev-vdW-DF2": [-20.6, -16.5, -13.9], "optB88-vdW": [-19.3, -15.5, -13.1], "HSE06-D3(BJ)": [-19.4, -15.6, -13.2], "spread": [1.3, 1.0, 0.8]}}]}}, "on_the_layer_with_one_molecule_missing": {"the_layer_alone": {"room_above_the_roomiest_site_Å": 3.1, "gap_eV": {"r²SCAN+rVV10": 1.85, "HSE06-D3(BJ)": 3.0}, "band_edges_from_the_vacuum_eV": {"r²SCAN+rVV10": {"highest_filled": -5.76, "lowest_empty": -3.91}, "HSE06-D3(BJ)": {"highest_filled": -6.59, "lowest_empty": -3.59}}, "dipole_e_Å": -0.3}, "binding": {"value": {"quantity": "adsorption energy of the whole precursor, which is negative where it binds", "eV": {"r²SCAN+rVV10": -1.41, "HSE06-D3(BJ)": -1.55, "optB88-vdW": -1.37, "rev-vdW-DF2": -1.1, "ωB97M-V": -1.39}, "agreement": "The slab's 5 methods with dispersion agree on the sign, and span 0.45 eV, or 32% of r²SCAN+rVV10's value."}, "held_by": "bonding of its Mo to the face's O and hydrogen bonding of its O to the face's H", "shortest_distances_Å": {"its O to the face's H": 1.78, "its Mo to the face's O": 2.09}, "height_of_its_Mo_above_the_undisturbed_layer's_highest_heavy_atom_Å": -1.6, "bader_charge_of_the_bound_molecule_e": -0.18}, "reactions": [{"sort": "scission of its Mo–Cl bond", "equation": "MoO₂Cl₂ → MoO₂Cl* + Cl*", "outcome": "No barrier to the change of bonds was calculated, since in the learned potential this path's top lay over 0.4 eV under the gas, and the precursor didn't stay whole at its start.", "values": [{"quantity": "reaction energy with all the products on the surface, from the layer and the gas apart", "eV": {"r²SCAN+rVV10": -1.92, "HSE06-D3(BJ)": -2.03, "optB88-vdW": -1.72, "rev-vdW-DF2": -1.46, "ωB97M-V": -1.95}, "agreement": "The slab's 5 methods with dispersion agree on the sign, and span 0.57 eV, or 30% of r²SCAN+rVV10's value."}], "states": [{"state": "the products on the surface", "energy_eV": -1.92, "lengths_Å": {"Mo142–O61": 2.01, "Cl146–Zn60": 2.38, "Mo142–Cl146": 3.7, "O61–Zn60": 2.91}, "height_of_its_Mo_above_the_undisturbed_layer's_highest_heavy_atom_Å": -2.0, "other_changes_among_the_surface's_own_bonds": "O61–Ga83 formed, and O61–Zn75 parted", "bonded_neighbours_Å": {"Zn60": "O78 1.89, O40 1.97, O49 1.98, Cl146 2.38", "O61": "H97 0.98, Mo142 2.01, Ga83 2.14", "Mo142": "O144 1.67, O143 1.72, O61 2.01, O95 2.08, Cl145 2.29", "Cl146": "Zn75 2.31, Zn60 2.38"}, "bader_charges_e": {"Zn60": 1.31, "O61": -1.23, "Mo142": 2.65, "Cl146": -0.63}, "gap_eV": {"r²SCAN+rVV10": 1.99, "HSE06-D3(BJ)": 3.1}, "dipole_e_Å": -0.55}], "positions_Å": {"the products on the surface": "O40 3.31 7.32 12.92; O49 3.05 10.10 13.36; Zn60 4.14 8.64 14.12; O61 5.33 10.46 16.05; Zn75 1.85 10.37 15.14; O78 6.02 8.49 14.21; Ga83 7.06 9.30 15.54; O95 6.73 9.17 17.42; H97 4.97 11.19 15.49; Mo142 5.25 10.47 18.06; O143 4.52 12.03 17.97; O144 4.05 9.43 18.58; Cl145 6.46 10.83 19.97; Cl146 2.82 8.49 16.09"}}, {"sort": "an attack across the Si–O bond that anchors the inhibitor", "equation": "O–[C₃H₉Si]* + MoO₂Cl₂ → O–MoO₂Cl* + [C₃H₉Si]Cl", "outcome": "DFT converged a saddle. On the way in between the inhibitors, the potential found no hump that lay above both its own top of the reaction and a level 1.1 eV under the gas.", "doubts": ["Some of these results are doubtful; see the notes after them."], "values": [{"quantity": "energy of the saddle, from the layer and the gas apart", "eV": {"r²SCAN+rVV10": 0.37, "HSE06-D3(BJ)": 0.52, "optB88-vdW": 0.49, "rev-vdW-DF2": 0.69, "ωB97M-V": 0.48}, "agreement": "The slab's 5 methods with dispersion agree on the sign, and span 0.32 eV, or 86% of r²SCAN+rVV10's value."}, {"quantity": "barrier, from the bound precursor to the saddle", "eV": {"r²SCAN+rVV10": 1.78, "HSE06-D3(BJ)": 2.06, "optB88-vdW": 1.86, "rev-vdW-DF2": 1.79, "ωB97M-V": 1.87}, "agreement": "The slab's 5 methods with dispersion span 0.28 eV, or 16% of r²SCAN+rVV10's value."}, {"quantity": "reaction energy with all the products on the surface, from the layer and the gas apart", "eV": {"r²SCAN+rVV10": -0.94, "HSE06-D3(BJ)": -1.02, "optB88-vdW": -0.86, "rev-vdW-DF2": -0.69, "ωB97M-V": -0.82}, "agreement": "The slab's 5 methods with dispersion agree on the sign, and span 0.33 eV, or 35% of r²SCAN+rVV10's value."}, {"quantity": "reaction energy with its last product in the gas, from the layer and the gas apart", "eV": {"r²SCAN+rVV10": -0.52, "HSE06-D3(BJ)": -0.5, "optB88-vdW": -0.27, "rev-vdW-DF2": -0.33, "ωB97M-V": -0.33}, "agreement": "The slab's 5 methods with dispersion agree on the sign, and span 0.25 eV, or 48% of r²SCAN+rVV10's value."}], "states": [{"state": "the reaction's top", "energy_eV": 0.37, "lengths_Å": {"Si116–Cl145": 2.46, "Mo142–O94": 1.99, "Si116–O94": 1.86, "Mo142–Cl145": 2.54}, "height_of_its_Mo_above_the_undisturbed_layer's_highest_heavy_atom_Å": -1.6, "other_changes_among_the_surface's_own_bonds": "Zn75–O98 parted", "bonded_neighbours_Å": {"O94": "Si116 1.86, Mo142 1.99, Zn62 2.01", "Si116": "O94 1.86, C125 1.88, C117 1.88, C121 1.90, Cl145 2.46", "Mo142": "O144 1.68, O143 1.76, O94 1.99, O98 2.03, Cl146 2.52, Cl145 2.54", "Cl145": "Si116 2.46, Mo142 2.54"}, "bader_charges_e": {"O94": -1.34, "Si116": 2.96, "Mo142": 2.65, "Cl145": -0.64}, "gap_eV": {"r²SCAN+rVV10": 1.59, "HSE06-D3(BJ)": 2.45}, "dipole_e_Å": -1.11}, {"state": "the products on the surface", "energy_eV": -0.94, "lengths_Å": {"Si116–Cl145": 2.09, "Mo142–O94": 1.79, "Si116–O94": 4.26, "Mo142–Cl145": 6.35}, "height_of_its_Mo_above_the_undisturbed_layer's_highest_heavy_atom_Å": -1.9, "other_changes_among_the_surface's_own_bonds": "Zn75–O98 parted", "bonded_neighbours_Å": {"O94": "Mo142 1.79, Zn62 1.97", "Si116": "C117 1.86, C121 1.86, C125 1.87, Cl145 2.09", "Mo142": "O144 1.69, O143 1.78, O94 1.79, O98 1.98, Cl146 2.68", "Cl145": "Si116 2.09"}, "bader_charges_e": {"O94": -1.03, "Si116": 2.95, "Mo142": 2.67, "Cl145": -0.81}, "gap_eV": {"r²SCAN+rVV10": 2.02, "HSE06-D3(BJ)": 2.92}, "dipole_e_Å": -1.27}, {"state": "the surface without what leaves", "energy_eV": -0.52, "lengths_Å": {"Mo142–O94": 1.78}, "height_of_its_Mo_above_the_undisturbed_layer's_highest_heavy_atom_Å": -1.9, "other_changes_among_the_surface's_own_bonds": "Zn75–O98 parted", "bonded_neighbours_Å": {"O94": "Mo142 1.78, Zn62 1.98", "Mo142": "O144 1.69, O94 1.78, O143 1.78, O98 1.97, Cl146 2.74"}, "bader_charges_e": {"O94": -1.02, "Mo142": 2.67}, "gap_eV": {"r²SCAN+rVV10": 2.17, "HSE06-D3(BJ)": 3.13}, "dipole_e_Å": -1.09}], "notes_on_the_results": {"doubts": ["Its saddle wasn't followed down to the reactants and the products.", "Bonds that the equation doesn't show have changed in the reaction's top (Zn73–O94 parted), and its energy includes that.", "Bonds that the equation doesn't show have changed in the products on the surface (Zn73–O94 parted), and its energy includes that.", "Bonds that the equation doesn't show have changed in the surface without what leaves (Zn73–O94 and Mo142–Cl146 parted), and its energy includes that."]}}, {"sort": "the reaction of a pose as DFT relaxed it", "equation": "MoO₂Cl₂ → its products* (Mo–Cl parted)", "outcome": "A pose that the learned potential had reached from the gas, with springs keeping the precursor whole, reacted as DFT relaxed it. No barrier before that pose was searched for.", "values": [{"quantity": "reaction energy with all the products on the surface, from the layer and the gas apart", "eV": {"r²SCAN+rVV10": -1.63, "HSE06-D3(BJ)": -1.57, "optB88-vdW": -1.36, "rev-vdW-DF2": -1.09, "ωB97M-V": -1.58}, "agreement": "The slab's 5 methods with dispersion agree on the sign, and span 0.54 eV, or 33% of r²SCAN+rVV10's value."}], "states": [{"state": "the products on the surface", "energy_eV": -1.63, "height_of_its_Mo_above_the_undisturbed_layer's_highest_heavy_atom_Å": -2.2, "other_changes_among_the_surface's_own_bonds": "O54–H96 formed, and Ga83–O95 and O95–H96 parted", "bonded_neighbours_Å": {"Mo142": "O144 1.71, O95 1.75, O143 1.75, Cl145 2.30, Cl146 2.90"}, "bader_charges_e": {"Mo142": 2.59}, "gap_eV": {"r²SCAN+rVV10": 1.96, "HSE06-D3(BJ)": 3.13}, "dipole_e_Å": -0.68}]}], "not_searched": ["The clean face's reaction O–H* + MoO₂Cl₂ → O–MoOCl₂(OH)* wasn't searched here."], "rates": {"celsius": [250, 400, 550], "gas_pressure_Pa": 10, "log10_collisions_with_a_site_per_second": [4.2, 4.2, 4.1], "the_whole_molecule": {"vibrations": "estimated", "entropy_of_adsorption_J_per_mol_K_at_400_C_and_1_bar": -173, "desorption": {"log10_prefactor_per_second_at_400_C": 17.0, "arrhenius_activation_energy_eV_at_400_C": {"r²SCAN+rVV10": 1.28, "rev-vdW-DF2": 0.97, "optB88-vdW": 1.23, "HSE06-D3(BJ)": 1.41, "ωB97M-V": 1.25}, "log10_rate_constant_per_second": {"r²SCAN+rVV10": [4.6, 7.4, 9.1], "rev-vdW-DF2": [7.6, 9.7, 11.0], "optB88-vdW": [5.0, 7.7, 9.4], "HSE06-D3(BJ)": [3.3, 6.4, 8.3], "ωB97M-V": [4.9, 7.6, 9.3], "spread": [4.3, 3.3, 2.7]}}, "log10_share_of_sites_taken_if_it_did_not_react": {"r²SCAN+rVV10": [-0.6, -3.2, -5.0], "rev-vdW-DF2": [-3.4, -5.6, -6.9], "optB88-vdW": [-0.9, -3.6, -5.3], "HSE06-D3(BJ)": [-0.1, -2.2, -4.2], "ωB97M-V": [-0.7, -3.4, -5.2], "spread": [3.3, 3.4, 2.7]}}, "reactions": [{"equation": "MoO₂Cl₂ → MoO₂Cl* + Cl*", "note": "No barrier was found on the path to its product. By r²SCAN+rVV10 at 400 °C its product mostly falls back, so its rate rests on the assumed further step, and would be higher if that is quicker.", "vibrations": "from the clean face and estimated", "log10_rate_of_first_reaching_its_product_per_site_per_second": {"r²SCAN+rVV10": [4.2, 4.2, 4.1], "rev-vdW-DF2": [4.2, 4.2, 4.1], "optB88-vdW": [4.2, 4.2, 4.1], "HSE06-D3(BJ)": [4.2, 4.2, 4.1], "ωB97M-V": [4.2, 4.2, 4.1], "spread": [0.0, 0.0, 0.0]}, "log10_rate_per_site_per_second_if_it_were_the_only_reaction": {"r²SCAN+rVV10": [4.0, 0.6, -1.9], "rev-vdW-DF2": [0.0, -2.9, -4.7], "optB88-vdW": [2.5, -1.0, -3.1], "HSE06-D3(BJ)": [4.2, 1.4, -1.2], "ωB97M-V": [4.1, 0.7, -1.8], "spread": [4.2, 4.3, 3.5]}}, {"equation": "O–[C₃H₉Si]* + MoO₂Cl₂ → O–MoO₂Cl* + [C₃H₉Si]Cl, where the inhibitor's group is in square brackets", "vibrations": "estimated", "over_its_transition_state_from_the_bound_molecule": {"log10_prefactor_per_second_at_400_C": 13.2, "log10_rate_constant_per_second": {"r²SCAN+rVV10": [-4.5, -0.6, 2.0], "rev-vdW-DF2": [-4.6, -0.6, 1.9], "optB88-vdW": [-5.3, -1.2, 1.5], "HSE06-D3(BJ)": [-7.2, -2.7, 0.2], "ωB97M-V": [-5.4, -1.2, 1.4], "spread": [2.7, 2.1, 1.8]}}, "log10_rate_per_site_per_second_if_it_were_the_only_reaction": {"r²SCAN+rVV10": [-5.0, -3.8, -3.0], "rev-vdW-DF2": [-8.0, -6.2, -5.0], "optB88-vdW": [-6.2, -4.7, -3.8], "HSE06-D3(BJ)": [-7.3, -4.9, -3.9], "ωB97M-V": [-6.1, -4.7, -3.8], "spread": [3.0, 2.4, 2.0]}}, {"equation": "MoO₂Cl₂ → its products* (Mo–Cl parted)", "note": "No barrier was found on the path to its product. By r²SCAN+rVV10 at 250 °C its product mostly falls back, so its rate rests on the assumed further step, and would be higher if that is quicker.", "vibrations": "estimated", "log10_rate_per_site_per_second_if_it_were_the_only_reaction": {"r²SCAN+rVV10": [1.6, -1.7, -3.7], "rev-vdW-DF2": [-3.5, -5.7, -7.0], "optB88-vdW": [-0.9, -3.7, -5.3], "HSE06-D3(BJ)": [1.1, -2.0, -4.0], "ωB97M-V": [1.2, -2.0, -4.0], "spread": [5.1, 4.0, 3.3]}}]}}, "run_times": ["annealing of the layer with the learned potential PET-MAD and D3(BJ), 2 runs (141 to 153 atoms): 342 to 558 s each on 16 vCPUs (Intel Xeon).", "search for the precursor's poses on the layer with the learned potential PET-MAD and D3(BJ), 2 runs (146 to 158 atoms): 687 to 1,072 s each on 16 vCPUs (AMD EPYC, Intel Xeon).", "search for the precursor's reaction in the layer with the learned potential PET-MAD and D3(BJ), 4 runs (146 to 158 atoms): 1,963 to 4,415 s each on 16 vCPUs (AMD EPYC, Intel Xeon).", "r²SCAN+rVV10 relaxation of a molecule in the DFT code, with the learned potential PET-MAD choosing the steps, 3 runs (5 to 14 atoms): 22 to 38 s each on 8 vCPUs (AMD EPYC).", "r²SCAN+rVV10 single point of a molecule in the DFT code, with a search for lower electronic states, 3 runs (5 to 14 atoms): 33 to 35 s each on 8 vCPUs (AMD EPYC).", "r²SCAN+rVV10 relaxation, with the learned potential PET-MAD choosing the steps, 18 runs (132 to 158 atoms): 31 to 295 s each on 16 vCPUs (AMD EPYC, Intel Xeon).", "anneals by molecular dynamics, and relaxations with a learned potential, and not DFT, 4 runs (146 to 158 atoms): 118 to 207 s each on one shared H100.", "r²SCAN+rVV10 single point, with a search for lower electronic states, 13 runs (132 to 158 atoms): 57 to 428 s each on 16 vCPUs (AMD EPYC, Intel Xeon).", "r²SCAN+rVV10 search for a saddle in the DFT code, with the learned potential PET-MAD choosing the steps, 2 runs (146 to 158 atoms): 74 to 326 s each on 16 vCPUs (AMD EPYC, Intel Xeon).", "rev-vdW-DF2 single point, with a search for lower electronic states, 3 runs (141 to 153 atoms): 41 to 51 s each on 16 vCPUs (AMD EPYC).", "optB88-vdW single point, with a search for lower electronic states, 3 runs (141 to 153 atoms): 63 to 125 s each on 16 vCPUs (AMD EPYC, Intel Xeon).", "HSE06-D3(BJ) single point, with a search for lower electronic states, 3 runs (141 to 153 atoms): 362 to 531 s each on 16 vCPUs (AMD EPYC, Intel Xeon).", "rev-vdW-DF2 single point of a molecule in the DFT code, with a search for lower electronic states, 3 runs (5 to 14 atoms): 16 to 35 s each on 8 vCPUs (AMD EPYC).", "optB88-vdW single point of a molecule in the DFT code, with a search for lower electronic states, 3 runs (5 to 14 atoms): 15 to 34 s each on 8 vCPUs (AMD EPYC).", "HSE06-D3(BJ) single point of a molecule in the DFT code, with a search for lower electronic states, 3 runs (5 to 14 atoms): 23 to 49 s each on 8 vCPUs (AMD EPYC).", "rev-vdW-DF2 single points on 4 structures in the DFT code, with a search for lower electronic states (158 atoms): 743 s on 16 vCPUs (Intel Xeon).", "optB88-vdW single points on 4 structures in the DFT code, with a search for lower electronic states (158 atoms): 341 s on 16 vCPUs (AMD EPYC).", "HSE06-D3(BJ) single points on 4 structures in the DFT code, with a search for lower electronic states (158 atoms): 1,568 s on 16 vCPUs (AMD EPYC).", "ωB97M-V single point, with a search for lower electronic states, 2 runs (141 atoms): 483 to 859 s each on 16 vCPUs (AMD EPYC, Intel Xeon).", "ωB97M-V single point of a molecule in the DFT code, with a search for lower electronic states, 2 runs (5 to 14 atoms): 38 to 106 s each on 8 vCPUs (AMD EPYC).", "rev-vdW-DF2 single points on 6 structures in the DFT code, with a search for lower electronic states (146 atoms): 1,014 s on 16 vCPUs (Intel Xeon).", "optB88-vdW single points on 6 structures in the DFT code, with a search for lower electronic states (146 atoms): 312 s on 16 vCPUs (AMD EPYC).", "HSE06-D3(BJ) single points on 6 structures in the DFT code, with a search for lower electronic states (146 atoms): 1,279 s on 16 vCPUs (AMD EPYC).", "ωB97M-V single points on 6 structures in the DFT code, with a search for lower electronic states (146 atoms): 4,930 s on 16 vCPUs (AMD EPYC)."]}